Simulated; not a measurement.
{"formula": "Li5ScCl8", "space_group": "Cmmm", "property": "band gap", "method": {"name": "HSE06, without phonons or spin–orbit coupling, but for the values that name the coupling", "program": "dft"}, "notes": ["Coordinates of k are in the reciprocal axes of the conventional cell."], "values": {"band_gap_eV": 5.54, "gap_type": "indirect", "valence_top_at": "Γ", "conduction_bottom_at": "zone-boundary point k = (0, 1, 0.5)", "least_direct_gap_eV": 5.62, "least_direct_gap_at": "Γ", "band_gap_with_spin_orbit_eV": 5.51}, "structure": {"cell": {"a": 7.289, "b": 10.329, "c": 7.33}, "sites": [["Li", "2a", 0, 0, 0], ["Li", "8m", 0.25, 0.25, 0.2286], ["Sc", "2d", 0, 0, 0.5], ["Cl", "4i", 0, 0.2434, 0], ["Cl", "4j", 0, 0.2415, 0.5], ["Cl", "8o", 0.2382, 0, 0.2576]], "relaxed_in": "r²SCAN", "starting_structure": "a calculated one, made by putting other elements into a structure from the Materials Project or the Crystallography Open Database and relaxing it with the learned potential PET-OMat"}, "ground_state": {"method": "r²SCAN", "program": "dft", "energy_above_hull_meV_per_atom": 3, "band_gap_eV": 4.4, "magnetic_order": "none"}, "notes_on_the_results": {"notes": ["The gap with spin–orbit coupling is HSE06's, less the 0.03 eV that the coupling takes from the gap in r²SCAN on this structure."], "on_the_method": {"known_error": "In our tests on ten ionic halides to which it gave 4 to 6 eV, HSE06 was 1.1 to 2.6 eV narrower than the measured band gap."}}, "run_times": {"this_property": ["HSE06 single point with band energies (14 atoms, 3×3×3 k-mesh, bands at 8 k-points): 14 s on 16 vCPUs (AMD EPYC).", "r²SCAN+SOC single point with band energies (14 atoms, 48 k-points, with a search for the band edges over many further k-points): 10 s on 16 vCPUs (Intel Xeon).", "Together these used 6.4 vCPU-minutes.", "Of these, the runs added for a study of the band edges with spin–orbit coupling (methods run: r²SCAN+SOC) used 2.7 vCPU-minutes.", "A calculation may also rest on runs that weren't added for it."]}}